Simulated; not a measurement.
{"formula": "Dy2Al3Si2", "space_group": "C2/m", "property": "surface energy and work function", "of": {"face": "(0 1 0)", "termination": "Dy2Al3Si2, with Dy2Al3Si2 at 2.02 Å beneath it as cut"}, "method": {"name": "r²SCAN on a slab", "program": "our DFT code", "known_error": "In our r²SCAN tests, work functions were 0.2 eV too low on average and up to 0.7 (37 faces of 16 crystals), and five elements' mean surface energies within 21% of measurement; compounds' are untested."}, "notes": ["The surface stress is rough: in our test on one face of a metal, it went from 0.8 to 1.9 N/m with the mesh and the thickness.", "The cut breaks 12.2 Dy–Al (3.01 to 3.18 Å), 12.2 Dy–Si (2.96 to 2.99 Å), 9.2 Al–Al (2.76 to 3.05 Å) and 6.1 Al–Si (2.60 Å) bonds per nm², for the two new faces together.", "The slab is bare and stoichiometric. A learned potential (PET-OMat) chose its cut and starting positions, from which r²SCAN relaxed it. A reconstruction may have been missed, and no other thickness was tried.", "The remaining notes are on the crystal's structure and ground state.", "Dy is calculated as trivalent, with its 4f electrons held in the core, so their moment and levels are left out. Its PAW file is pslibrary's, regenerated with an added f projector that was set by agreement with VASP."], "values": {"surface_energy_J_per_m2": 1.36, "work_function_eV": 3.93, "tensile_surface_stress_averaged_over_directions_N_per_m": 2.3, "outer_atoms_move_out_from_slab_middle_A": {"Dy": 0.03, "Al": {"least": -0.08, "greatest": 0.02}, "Si": 0.14}}, "structure": {"cell": {"a": 10.131, "b": 4.033, "c": 6.587, "beta": 100.97}, "sites": [["Dy", "4i", 0.3801, 0, 0.6777], ["Al", "2a", 0, 0, 0], ["Al", "4i", 0.3064, 0, 0.132], ["Si", "4i", 0.0924, 0, 0.6408]], "relaxed_in": "r²SCAN", "starting_structure": "a measured one from the Crystallography Open Database", "slab": {"atoms": 42, "thickness_A": 12.1, "surface_cell": {"a": 6.59, "b": 10.13, "gamma": 79.0}}}, "ground_state": {"method": "r²SCAN", "program": "our DFT code", "energy_above_hull_meV_per_atom": 0, "magnetic_order_without_4f_moments": "none"}, "run_times": {"this_property": ["The learned potential PET-OMat, first guess at the structure, which DFT may not use (7 atoms): 9 s on 4 vCPUs (Intel Xeon).", "The learned potential PET-OMat, screening and relaxations of candidate slabs, 3 runs (at most 112 atoms): from 32 s (1 face) to 3.5 min (15 faces) on 16 vCPUs (AMD EPYC), summing to 4.5 min.", "Our DFT code, r²SCAN relaxation in a fixed cell, 4 runs (cell with vacuum): from 13 s (14 atoms, 81 k-points, 5 steps) to 52 s (42 atoms, 24 k-points, 5 steps) on 16 vCPUs (AMD EPYC), summing to 2.5 min.", "Our DFT code, r²SCAN single point, 8 runs: from 12 s (14 atoms, 196 k-points, cell with vacuum) to 52 s (42 atoms, 54 k-points, cell with vacuum) on 16 vCPUs (AMD EPYC), summing to 4.0 min.", "Together these used 2.9 vCPU-hours.", "These runs were for 4 cuts of its faces together."]}}